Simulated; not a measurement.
{"formula": "KLiZnCl4", "space_group": "P2_1/m", "property": "electric field gradients and quadrupole couplings", "method": {"name": "r²SCAN+rVV10", "program": "dft", "known_error": "In our tests on 74 crystals, 83 quadrupole couplings of various elements lay typically 10% from the measured ones, and within 25% four times in five, though small ones can be far off."}, "notes": ["The gradients are for atoms at rest. Vzz is the tensor's principal value of largest size. A coupling is the size of eQVzz/h, for the isotope's tabulated quadrupole moment Q (Stone, IAEA, INDC(NDS)-0833, 2021). A site's number counts its element's sites in the structure's order.", "The remaining notes are on the crystal's structure and ground state.", "The gap of a halide in r²SCAN+rVV10 is typically 25 to 35% too narrow, by our tests."], "caution": "Some of these results are doubtful; see the notes after them.", "structure": {"cell": {"a": 6.048, "b": 6.844, "c": 8.392, "beta": 105.13}, "sites": [["K", "2e", 0.2296, 0.25, 0.0579], ["Li", "2e", 0.1401, 0.25, 0.4995], ["Zn", "2e", 0.7621, 0.25, 0.6787], ["Cl", "2e", 0.5016, 0.25, 0.4371], ["Cl", "2e", 0.6522, 0.25, 0.9126], ["Cl", "4f", 0.0321, 0.0051, 0.708]], "relaxed_in": "r²SCAN+rVV10", "starting_structure": "a calculated one from the Alexandria database"}, "values": {"sites": {"K": {"Vzz_1e21_V_per_m2": -0.95, "asymmetry": 0.34, "isotope": "39K", "quadrupole_coupling_size_MHz": 1.39, "highest_NQR_line_MHz": 0.706}, "Li": {"Vzz_1e21_V_per_m2": 0.033, "asymmetry": 0.14, "isotope": "7Li", "quadrupole_coupling_size_MHz": 0.032, "highest_NQR_line_MHz": 0.016}, "Zn": {"Vzz_1e21_V_per_m2": 3.24, "asymmetry": 0.82, "isotope": "67Zn", "quadrupole_coupling_size_MHz": 9.54, "highest_NQR_line_MHz": 2.6}, "Cl1": {"Vzz_1e21_V_per_m2": 12.1, "asymmetry": 0.44, "Vzz_axis": "towards a neighbouring Zn", "isotope": "35Cl", "quadrupole_coupling_size_MHz": 23.9, "highest_NQR_line_MHz": 12.3}, "Cl2": {"Vzz_1e21_V_per_m2": 10.4, "asymmetry": 0.13, "Vzz_axis": "towards a neighbouring Zn", "isotope": "35Cl", "quadrupole_coupling_size_MHz": 20.6, "highest_NQR_line_MHz": 10.3}, "Cl3": {"Vzz_1e21_V_per_m2": 7.48, "asymmetry": 0.1, "Vzz_axis": "towards a neighbouring Zn", "isotope": "35Cl", "quadrupole_coupling_size_MHz": 14.8, "highest_NQR_line_MHz": 7.4}}}, "ground_state": {"method": "r²SCAN+rVV10", "program": "dft", "energy_above_hull_meV_per_atom": 35, "magnetic_order": "none"}, "notes_on_the_results": {"notes": ["By Löwdin's projections, Cl1's p orbital along the axis of Vzz holds 1.80 electrons, and the two across it 1.95 each on average; Cl2's p orbital along the axis of Vzz holds 1.81 electrons, and the two across it 1.95 each on average; Cl3's p orbital along the axis of Vzz holds 1.84 electrons, and the two across it 1.94 each on average. These counts move charge from anions to cations, so they compare only between sites with like neighbours, and to about 0.03 electron. In our tests an imbalance of under 0.2 electron followed the gradient poorly.", "Where the asymmetry is near 1, Vzz's sign and axis say little."]}, "run_times": {"this_property": ["r²SCAN+rVV10 single point with electric field gradients (14 atoms, 120 k-points): 13 s on 16 vCPUs (Intel Xeon).", "r²SCAN+rVV10 single point (14 atoms, 120 k-points): 10 s on 16 vCPUs (Intel Xeon).", "Together these used 6.1 vCPU-minutes."]}}